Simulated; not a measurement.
{"formula": "KTlPu2Br8", "space_group": "P2/m", "property": "effective masses", "method": {"name": "r²SCAN+rVV10 without spin–orbit coupling or phonons, as the bare bands' conductivity masses, averaged over each edge's carriers at 300 K", "program": "The DFT code and BoltzTraP2 26.3.1"}, "notes": ["A carrier's mass is the harmonic mean over directions.", "The distance to the next band is the least at one k-point, among the states within 0.1 eV of the edge.", "The moments are held in their order, which a real crystal may have lost at 300 K. Another order, even of nearly the same energy, can halve or double a heavy mass.", "Values are capped at 50 mₑ. A heavier mass is only rough, and the interpolation's noise can make it far too light.", "In reality an actinide's 5f bands are much changed by spin–orbit coupling and by correlation, which are left out, so the figures for any edge that is made of them are only a rough guide.", "Coordinates of k are in the reciprocal axes of the conventional cell.", "The remaining notes are on the crystal's structure and ground state.", "A partly filled 5f shell has several states in r²SCAN, and a calculation can end in one that is up to 0.1 eV per atom above the lowest, with another gap and another ranking of the magnetic orders.", "r²SCAN puts the filled 5f levels of plutonium too high and the empty ones too low, so the real gap may be much wider than r²SCAN's, as it was by 1.5 to 2 eV in our tests of three dioxides.", "With spin–orbit coupling a gap in r²SCAN+rVV10 is usually too narrow, so it needn't be nearer the real one than the gap without.", "r²SCAN+rVV10 can choose the wrong magnetic order, or give one to a crystal that really has none."], "caution": "Some of these results are doubtful; see the notes after them.", "structure": {"cell": {"a": 6.631, "b": 8.9, "c": 7.6, "beta": 90.6}, "sites": [["K", "1a", 0, 0, 0], ["Tl", "1b", 0, 0.5, 0], ["Pu", "2l", 0.5, 0.2496, 0.5], ["Br", "2m", 0.2558, 0, 0.6292], ["Br", "2n", 0.2555, 0.5, 0.6256], ["Br", "4o", 0.2802, 0.2478, 0.1824]], "relaxed_in": "r²SCAN+rVV10", "starting_structure": "a calculated one from the Alexandria database"}, "values": {"electron_mass_mₑ": "over 50", "electron_masses_by_direction_mₑ": {"along b": "over 50", "at 3° from [10−1]": "over 50", "at 5° from [101]": "over 50"}, "electron_density_of_states_mass_mₑ": 19, "effective_density_of_conduction_states_at_300_K_per_cm3": 2.1e+21, "conduction_bottom_at": "zone-boundary point k = (0.5, 0, −0.5)", "distance_to_the_next_conduction_band_of_its_spin_eV": 0.15, "hole_mass_mₑ": "over 50", "hole_masses_by_direction_mₑ": {"at 2° from a": "over 50", "at 2° from the normal to the ab plane": "over 50", "along b": "over 50"}, "hole_density_of_states_mass_mₑ": 28, "effective_density_of_valence_states_at_300_K_per_cm3": 3.8e+21, "valence_top_at": "zone-boundary point k = (0, 0.5, 0)", "distance_to_the_next_valence_band_of_its_spin_eV": 0.09}, "ground_state": {"method": "r²SCAN+rVV10", "program": "dft", "energy_above_hull_meV_per_atom": 88, "magnetic_order": "antiferromagnetic"}, "notes_on_the_results": {"notes": ["Electrons, whose edge lies at the zone-boundary point k = (0.5, 0, −0.5): 58 mₑ along b, 96 at 3° from [10−1] and 970 at 5° from [101], with a harmonic mean of 100. Their density-of-states mass, with all bands and valleys, is 19.4 mₑ. At the edge's own wavevector, the next band of its spin lies 0.23 eV higher. Among the states within 0.1 eV of the edge, that vertical distance falls to about 0.15 eV.", "Holes, whose edge lies at the zone-boundary point k = (0, 0.5, 0): 600 mₑ at 2° from a, 3100 at 2° from the normal to the ab plane and 10000 along b, with a harmonic mean of 1400. Their density-of-states mass, with all bands and valleys, is 28.3 mₑ. At the edge's own wavevector, the next band of its spin lies 0.12 eV lower. Among the states within 0.1 eV of the edge, that vertical distance falls to about 0.09 eV.", "HSE06 puts the valence top at zone-boundary point k = (0.5, 0.5, 0), so the holes' masses may differ from these.", "The gap of these bands, 1.07 eV, is well under HSE06's, 3.12, so their edges may be other states than the real ones, or have other shapes.", "The remaining notes are on the crystal's structure and ground state.", "The ground state's moments on plutonium are the spins alone, without the orbital moments that spin–orbit coupling brings. The real moments on plutonium, and their order, may be quite different, or they may vanish."], "on_the_method": {"known_error": "We have no test on magnets or on bands as narrow as its electrons' and holes', whose masses depend strongly on the functional, and whose real carriers often hop as small polarons."}}, "run_times": {"this_property": ["r²SCAN+rVV10 single point with band energies, 4 runs (12 atoms, 90 k-points, spin-polarised): from 1.8 min (bands at 40 k-points) to 5.5 min (bands at 320 k-points) on 16 vCPUs (Intel Xeon), summing to 13 min.", "BoltzTraP2, band interpolation and Boltzmann transport (12 atoms, 12 bands, 40 irreducible k-points): 9 s on 4 vCPUs (AMD EPYC).", "Together these used 3.4 vCPU-hours."]}}